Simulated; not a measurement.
{"formula": "Ba16Rh3Au5", "space_group": "Cm", "property": "Mössbauer parameters", "of": {"nucleus": "197Au"}, "method": {"name": "r²SCAN", "program": "dft", "known_error": "Those of linear gold(I) were 11 to 38% too small, and those of square-planar gold(III) up to 1.9 mm/s off, most of all where the measured one is near zero."}, "notes": ["Spin–orbit coupling is left out, which can move the gradients at and beside Au. In our tests it moved some heavy elements' by next to nothing, and Bi's in Bi₂Se₃ by over half.", "Where the asymmetry is near 1, the signs and Vzz's axis say little.", "The line was fitted to shifts from −1.47 to +2.45 mm/s, so one outside that range may be further off."], "caution": "Some of these results are doubtful; see the notes after them.", "structure": {"cell": {"a": 16.105, "b": 9.212, "c": 15.173, "beta": 90.34}, "sites": [["Ba", "2a", 0, 0, 0], ["Ba", "2a", 0.0025, 0, 0.5036], ["Ba", "2a", 0.1548, 0, 0.7832], ["Ba", "2a", 0.3139, 0, 0.2777], ["Ba", "2a", 0.4803, 0, 0.5179], ["Ba", "2a", 0.5005, 0, 0.0072], ["Ba", "2a", 0.65, 0, 0.7812], ["Ba", "2a", 0.8288, 0, 0.2655], ["Ba", "4b", 0.0812, 0.2389, 0.278], ["Ba", "4b", 0.2273, 0.2594, 0.0099], ["Ba", "4b", 0.2405, 0.2306, 0.5138], ["Ba", "4b", 0.4199, 0.2499, 0.7764], ["Rh", "2a", 0.1598, 0, 0.3938], ["Rh", "4b", 0.0751, 0.2512, 0.8922], ["Au", "2a", 0.3251, 0, 0.655], ["Au", "2a", 0.6568, 0, 0.1512], ["Au", "2a", 0.8246, 0, 0.8909], ["Au", "4b", 0.4076, 0.2501, 0.3907]], "relaxed_in": "r²SCAN", "starting_structure": "a calculated one from the Alexandria database"}, "values": {"sites": {"Au1": {"isomer_shift_mm_per_s": null, "quadrupole_splitting_mm_per_s": -0.45, "Vzz_1e21_V_per_m2": -4.19, "asymmetry": 0.09, "Vzz_axis": "along c"}, "Au2": {"isomer_shift_mm_per_s": null, "quadrupole_splitting_mm_per_s": -0.07, "Vzz_1e21_V_per_m2": -0.66, "asymmetry": 0.28, "Vzz_axis": "at 43° to its shortest bond (to Ba)"}, "Au3": {"isomer_shift_mm_per_s": null, "quadrupole_splitting_mm_per_s": 1.05, "Vzz_1e21_V_per_m2": 8.63, "asymmetry": 0.96, "Vzz_axis": "at 37° to its shortest bond (to Ba)"}, "Au4": {"isomer_shift_mm_per_s": null, "quadrupole_splitting_mm_per_s": -0.68, "Vzz_1e21_V_per_m2": -6.06, "asymmetry": 0.62, "Vzz_axis": "at 89° to its shortest bond (to Ba)"}}}, "ground_state": {"method": "r²SCAN", "program": "dft", "energy_above_hull_meV_per_atom": 7, "magnetic_order": "none", "kind_of_order_is_decided_in_this_method": false}, "notes_on_the_results": {"notes": ["The parameters are for atoms at rest. Velocities are for the γ ray of 77.3 keV. The splitting has the sign of eQVzz, for the ground level's tabulated quadrupole moment Q of +547 mb (Stone, IAEA, INDC(NDS)-0833, 2021). A site's number counts its element's sites in the structure's order.", "At Au1 the isomer shift comes out as +8.56 mm/s.", "At Au2 the isomer shift comes out as +8.66 mm/s.", "At Au2, a coarser mesh of k-points changes the quadrupole splitting by 0.01 mm/s.", "At Au3 the isomer shift comes out as +8.87 mm/s.", "At Au4 the isomer shift comes out as +8.87 mm/s.", "By Löwdin's projections in the DFT code, Au1's d orbitals hold 9.71 electrons, and dxy + dx²−y² − (dxz + dyz)/2 − dz² is +0.01, with z along the axis of Vzz; Au3's d orbitals hold 9.71 electrons, and dxy + dx²−y² − (dxz + dyz)/2 − dz² is +0.01, with z along the axis of Vzz; Au4's d orbitals hold 9.69 electrons, and dxy + dx²−y² − (dxz + dyz)/2 − dz² is −0.01, with z along the axis of Vzz. These counts move charge from anions to cations, so they compare only between sites with like neighbours, and to about 0.03 electron. A positive imbalance makes Vzz more positive, but uneven p orbitals, which aren't counted, often outweigh it.", "The isomer shift is against a source in Pt, from the density at the nucleus by a straight line that is fitted to the measured shifts of 12 sites. It misses those by nearly a fifth of their range, so the shift isn't given as a value."]}, "run_times": {"this_property": ["r²SCAN single point with electric field gradients (24 atoms, 180 k-points): 70 s on 16 vCPUs (AMD EPYC).", "r²SCAN single point with electric field gradients on a coarser k-mesh as a check (24 atoms, 96 k-points): 2.6 min on 16 vCPUs (Intel Xeon).", "r²SCAN single point (24 atoms, 96 k-points): 4.9 min on 16 vCPUs (Intel Xeon).", "Together these used 2.3 vCPU-hours."]}}